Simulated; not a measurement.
{"formula": "CeRhSi", "space_group": "Pnma", "property": "effective masses", "method": {"name": "r²SCAN without spin–orbit coupling or phonons, as the bare bands' conductivity masses, averaged over each edge's carriers at 300 K", "program": "The DFT code and BoltzTraP2 26.3.1", "known_error": "We have no test on magnets or on bands as narrow as its holes', whose masses depend strongly on the functional, and whose real carriers often hop as small polarons."}, "notes": ["A carrier's mass is the harmonic mean over directions.", "The distance to the next band is the least at one k-point, among the states within 0.1 eV of the edge.", "The moments are held in their order, which a real crystal may have lost at 300 K. Another order, even of nearly the same energy, can halve or double a heavy mass.", "Coordinates of k are in the reciprocal axes of the conventional cell.", "The remaining notes are on the crystal's structure and ground state.", "r²SCAN leaves the 4f electron of trivalent Ce at the Fermi level, which can make an insulator a metal. A partly filled 4f shell has several states in r²SCAN, and a calculation can end in one that is up to 0.1 eV per atom above the lowest.", "In our tests on intermetallic compounds and pnictides of trivalent Ce, HSE06 closed so narrow a gap in about half, and widened it in most others. So the gap in r²SCAN can be too wide as well as too narrow, and the crystal may be a metal.", "r²SCAN can choose the wrong magnetic order, or give one to a crystal that really has none."], "caution": "Some of these results are doubtful; see the notes after them.", "values": {"electron_mass_mₑ": 2.2, "electron_masses_by_direction_mₑ": {"along a": 1.7, "along b": 2.2, "along c": 3.2}, "electron_density_of_states_mass_mₑ": 9.4, "effective_density_of_conduction_states_at_300_K_per_cm3": 7.2e+20, "conduction_bottom_at": "near k = (0.33, 0.42, 0.37)", "distance_to_the_next_conduction_band_of_its_spin_eV": 0.0, "hole_mass_mₑ": 3.3, "hole_masses_by_direction_mₑ": {"along c": 2.7, "along b": 3.6, "along a": 3.9}, "hole_density_of_states_mass_mₑ": 9.1, "effective_density_of_valence_states_at_300_K_per_cm3": 6.9e+20, "valence_top_at": "near k = (0, 0.33, 0)", "distance_to_the_next_valence_band_of_its_spin_eV": 0.0}, "structure": {"cell": {"a": 7.407, "b": 4.365, "c": 6.85}, "sites": [["Ce", "4c", 0.0118, 0.25, 0.1612], ["Rh", "4c", 0.367, 0.25, 0.9284], ["Si", "4c", 0.1922, 0.25, 0.6129]], "relaxed_in": "r²SCAN", "starting_structure": "a calculated one from the Alexandria database"}, "ground_state": {"method": "r²SCAN", "program": "dft", "energy_above_hull_meV_per_atom": 2, "magnetic_order": "antiferromagnetic", "kind_of_order_is_decided_in_this_method": false}, "notes_on_the_results": {"notes": ["HSE06 puts the conduction bottom at zone-boundary point k = (0, 0.5, 0.5), so the electrons' masses may differ from these.", "HSE06 puts the valence top near k = (0.01, 0.22, 0.28), so the holes' masses may differ from these.", "The gap of these bands, 0.11 eV, is well under HSE06's, 0.28, so their edges may be other states than the real ones, or have other shapes.", "The conduction band may be cerium's 4f, which r²SCAN misplaces.", "The remaining notes are on the crystal's structure and ground state.", "The magnetic order is undecided, since the states that were compared may fill their orbitals differently."]}, "run_times": {"this_property": ["r²SCAN single point with band energies, 6 runs (12 atoms, 168 k-points, spin-polarised): from 22 s (bands at 52 k-points) to 72 s (bands at 320 k-points) on 16 vCPUs, summing to 4.3 min.", "r²SCAN single point with band energies (12 atoms, 168 k-points, bands at 1 k-point, spin-polarised): 45 s on 4 vCPUs (AMD EPYC).", "BoltzTraP2, band interpolation and Boltzmann transport (12 atoms, 18 bands, 766 irreducible k-points): 30 s on 4 vCPUs (AMD EPYC).", "Together these used 75 vCPU-minutes."]}}